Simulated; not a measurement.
{"formula": "CsBr", "space_group": "Pm-3m", "property": "relaxed structure and ground state", "method": {"name": "BEEF-vdW", "program": "VASP 6.6.1", "in_general": "The crystal is relaxed with density functional theory in VASP, a plane-wave PAW code, using BEEF-vdW, a nonlocal van der Waals functional that was trained on molecules, solids and surfaces, with spin. DFT starts from a learned potential's guess (PET-MAD or PET-OMat) where that lies near the starting structure, and from the starting structure too where the guess goes far. A few collinear magnetic orders are tried wherever a moment survives, and the relaxation keeps the starting symmetry unless such an order lowers it. All this is at 0 K, for perfectly ordered crystals, without zero-point energy, spin–orbit coupling or a Hubbard U. VASP gives the energies, forces and stresses, and our own optimiser moves the atoms and the cell, with the stress corrected for the finite cutoff."}, "values": {"volume_Å3_per_atom": 44.33, "density_g_per_cm3": 3.99, "formation_energy_eV_per_atom": -1.861, "band_gap_eV": 4.35, "least_direct_gap_eV": 4.38, "magnetic_order": "none"}, "structure": {"cell": {"a": 4.459}, "sites": [["Cs", "1a", 0, 0, 0], ["Br", "1b", 0.5, 0.5, 0.5]], "relaxed_in": "BEEF-vdW", "starting_structure": "a measured one from the Crystallography Open Database", "before_relaxation": {"space_group": "Pm-3m", "cell": {"a": 4.286}, "sites": [["Cs", "1a", 0, 0, 0], ["Br", "1b", 0.5, 0.5, 0.5]]}}, "measured": ["Measured at an unlisted temperature: a = 4.286 Å (Wyckoff, Crystal Structures, volume 1, 1963; COD 9008788). That cell is probably in the old kX units, and so may be 0.2% too short. The relaxed volume is 12.6% larger."], "notes_on_the_results": {"notes": ["Relaxed CsBr: space group Pm-3m, 2 atoms in the primitive cell, 44.33 Å³ per atom, 3.99 g/cm³", "Neighbours: Cs has 8 Br at 3.86 Å [CsBr₈ cube]. Br has 8 Cs at 3.86 Å.", "Formation energy: −1.861 eV per atom, from bcc Cs (space group Im-3m) and solid Br₂ (space group Cmce).", "Magnetism: no moments survive from a start with parallel spins.", "Band gap (BEEF-vdW): 4.35 eV, indirect, from M to Γ. The least direct gap is 4.38 eV, at Γ."]}, "run_times": {"this_calculation": ["The learned potential PET-MAD, first guess at the structure, which DFT may not use (2 atoms): 14 s on 4 vCPUs (Intel Xeon).", "VASP, BEEF-vdW single point (2 atoms, 54 k-points, spin-polarised, light settings): 11 s on 16 vCPUs (AMD EPYC).", "The learned potential PET-OMat, finite-difference Hessian to precondition DFT's relaxation, 2 runs (2 atoms): 10 s each on 4 vCPUs (AMD EPYC).", "VASP, BEEF-vdW relaxation, 2 runs (2 atoms): 39 s (256 k-points, 3 steps) and 56 s (54 k-points, 4 steps) on 16 vCPUs (AMD EPYC).", "VASP, BEEF-vdW single point with band energies (2 atoms, 5×5×5 k-mesh, bands at 71 k-points): 40 s on 16 vCPUs (AMD EPYC).", "Together these used 41 vCPU-minutes."]}}